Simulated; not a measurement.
{"material": "amorphous In₅₅Zn₄₅ oxide", "nominal_atomic_percent": {"In": 24.18, "O": 56.04, "Zn": 19.78}, "how_its_cells_were_made": "The learned potential PET-MAD-S 1.6 cooled 6 melts of about 99 atoms (starting temperature 2900 to 3400 K) at 65 to 220 K/ps, with its pressure corrected to DFT's, to 45% of their starting temperature, and then to 300 K in a few ps. VASP, in r²SCAN+rVV10 without spin, then relaxed each glass's atoms and volume at 0 K. Springs kept the hot anions from pairing. So fast a quench leaves more disorder than a real glass has, and the composition may really crystallise or unmix.", "cells": 6, "density": {"method": "The volume that VASP's r²SCAN+rVV10 gave after the learned potential's quench.", "known_error": "It was 4% from the measured density (root mean square) in 45 oxide glasses and dense films.", "g_per_cm3": 6.39}, "thermal_conductivity": {"method": "Calculated by the harmonic theory of Allen and Feldman, in r²SCAN+rVV10 without spin, by our plane-wave PAW DFT code. That relaxed each cell's atoms again at its volume, to 0.003 eV/Å, and found its force constants by perturbation theory, at 500 eV and Γ. They were interpolated to 4×4×4 wavevectors, with the long-ranged forces of the Born charges. A mode's diffusivity sums its couplings to the others by the heat flux, and we gave that sum's delta function a Gaussian's standard deviation of 0.93 to 0.97 meV, which is four spacings of the lower half of the modes. The modes have Bose–Einstein statistics, and the structure is frozen at every temperature. Anharmonicity, the long free paths of sound waves, any electrons' heat and a film's interfaces are left out.", "known_error": "It usually reads low, and it failed its check on films. For about 55 bulk oxide glasses at room temperature, it gave a median 0.8 of the measured value, and 0.65 to 1.1 for eight in ten. About a quarter of those were measured as diffusivities, which we multiplied by our own heat capacities. For 19 oxide and nitride films the median was 0.8 too, but that range was 0.5 to 1.6, and it predicted the changes between one laboratory's films no better than assuming none. In–Zn and In–Ga–Zn oxides read 0.45 to 0.75, and no oxide of Hf or Zr could be checked. Other temperatures are nearly unchecked, and the cold values can be much lower still, as Si₃N₄'s was at 100 K.", "numerical_tests": "In tests on three to fourteen oxide cells each, other k-points, a higher cutoff or HSE06 moved the value at 300 K by under 2%. Twice the atoms moved Al₂O₃'s by 2%, and SiO₂'s by −1 ± 8%. VASP's force constants, with our own sum, agreed within 3% in two cells.", "at_300_k_w_per_m_k": 0.788, "its_standard_error_over_the_cells": 0.01, "by_cell_at_300_k_w_per_m_k": {"1": 0.761, "2": 0.797, "3": 0.818, "4": 0.759, "5": 0.78, "6": 0.812}, "thermal_diffusivity_at_300_k_mm2_per_s": 0.305, "by_temperature_w_per_m_k": {"100 K": 0.46, "150 K": 0.595, "200 K": 0.686, "250 K": 0.747, "300 K": 0.788, "400 K": 0.837, "500 K": 0.863, "600 K": 0.878}}, "minimum_thermal_conductivity": {"method": "Cahill and Pohl's formula, for comparison, with the speeds of sound from Voigt's averages of VASP's r²SCAN+rVV10 elastic constants. For those a learned potential proposed how the ions follow a strain.", "known_error": "For about 75 oxides and nitrides, the value at 300 K was a median 1.0 times the measured one, and 0.7 to 1.6 for eight in ten. Such cells' Young's moduli average about a fifth under the measured ones, so the speeds are probably a tenth low.", "longitudinal_and_transverse_speeds_km_per_s": [4.81, 2.4], "at_300_k_w_per_m_k": 0.88, "at_high_temperature_w_per_m_k": 0.97}, "thermodynamics": {"method": "Our harmonic sums over the same r²SCAN+rVV10 modes of our DFT code, at constant volume.", "known_error": "They weren't checked against measurements. They leave out anharmonicity, expansion, the glass transition and the configurational entropy.", "heat_capacity_j_per_g_k": {"100 K": 0.191, "150 K": 0.272, "200 K": 0.332, "250 K": 0.375, "300 K": 0.405, "400 K": 0.441, "500 K": 0.461, "600 K": 0.473}, "vibrational_entropy_at_300_k_j_per_k_and_mole_of_atoms": 23.3, "zero_point_energy_mev_per_atom": 58.1}, "vibrations": {"method": "Our sums over the same harmonic r²SCAN+rVV10 modes and Allen–Feldman diffusivities of our DFT code, with the cells pooled. A participation ratio is 1 where all atoms share a mode's energy equally.", "known_error": "They weren't checked against measurements. In four cells of various glasses, VASP's wavenumbers agreed within about 5 cm⁻¹ (root mean square). So small a cell describes the lowest band poorly, and overstates a localised mode's participation ratio.", "columns": ["per cent of the modes", "their mean diffusivity in mm²/s", "per cent of the conductivity at 300 K", "their mean participation ratio at Γ", "per cent of the infrared intensity at Γ, by the Born charges of every cell"], "by_wavenumber_per_cm": {"0 to 50": [2.3, 0.744, 6.8, 0.22, 0.3], "50 to 100": [10.8, 0.438, 19.0, 0.3, 1.4], "100 to 150": [13.5, 0.391, 20.9, 0.33, 2.4], "150 to 200": [10.1, 0.36, 14.0, 0.36, 3.5], "200 to 250": [8.4, 0.251, 7.9, 0.36, 5.3], "250 to 300": [6.8, 0.166, 4.0, 0.3, 9.5], "300 to 350": [6.7, 0.204, 4.6, 0.26, 14.7], "350 to 400": [6.5, 0.243, 5.0, 0.25, 19.6], "400 to 450": [7.0, 0.259, 5.3, 0.27, 16.2], "450 to 500": [7.0, 0.256, 4.8, 0.27, 11.4], "500 to 550": [6.7, 0.226, 3.8, 0.25, 6.8], "550 to 600": [6.4, 0.183, 2.6, 0.2, 4.5], "600 to 650": [5.1, 0.115, 1.2, 0.14, 2.6], "650 to 700": [2.4, 0.041, 0.2, 0.05, 1.2], "700 to 750": [0.3, 0.01, 0.0, 0.02, 0.3]}}, "dielectric_response": {"method": "Perturbation theory in r²SCAN+rVV10 by our DFT code, on a shifted 2×2×2 mesh, with the ions' part from the harmonic modes at Γ. One soft mode can dominate that part in a cell, so these are medians over every cell.", "known_error": "These weren't themselves checked against measurements. In 356 oxide cells both constants were a median 2% above those of a method in VASP, whose static constant erred by about 25% against measured oxides. That one was 1.6 to 1.8 times too high for five of nine films with much La or Zr, and only 0.4 to 0.6 of the four highest measured constants, those of Nb₂O₅, SrTa₂O₆, LaLuO₃ and a bismuth borate.", "electronic_dielectric_constant": 4.53, "static_dielectric_constant": 15.0, "mean_born_charges_e": {"In": 3.19, "O": -2.13, "Zn": 2.14}}, "notes_on_the_results": {"remarks": ["2 of the 6 melts showed Bragg peaks at first, and ended amorphous only when cooled again, faster."]}, "run_times": ["r²SCAN+rVV10 relaxation, perturbation theory with a field and Allen–Feldman sums in our DFT code, 6 runs (98 to 100 atoms): 627 to 697 s each on 16 vCPUs (AMD EPYC)."]}